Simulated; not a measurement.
{"formula": "C6H5NO2S3", "space_group": "P2_1/c", "property": "refractive index and optical absorption", "method": {"name": "r²SCAN+rVV10 by independent particles, moved to HSE06's gap, without excitons, local fields, phonons or spin–orbit coupling", "program": "dft", "known_error": "In our tests on three crystals of molecules or rare-gas atoms the refractive index was 6 to 9% too high, partly because their relaxed cells are denser than the measured ones."}, "notes": ["Local fields, which are strong in a molecule or a molecular ion, would lower the index most along its bonds, and can halve the birefringence, though they hardly changed a carbonate's.", "The onsets rest on HSE06's gap, which is too narrow in such crystals, and leave out excitons, which lower a real edge and so take back much of that error, or reverse it. In our two tests, that gap lay 0.3 and 0.4 eV above the measured edge of absorption.", "The remaining notes are on the crystal's structure and ground state.", "In a crystal of molecules, the gap in r²SCAN+rVV10 was typically 35 to 45% narrower than by G₀W₀ in our tests."], "values": {"refractive_index_at_long_wavelengths": 1.9, "electronic_permittivity": 3.6, "refractive_index_at_589_nm": 1.95, "refractive_index_at_589_nm_by_polarisation": {"at 27° from a": 1.73, "along b": 2.03, "at 48° from c": 2.08}, "birefringence_at_long_wavelengths": 0.315, "birefringence_at_589_nm": 0.348, "abbe_number": 20, "onset_of_direct_absorption_at_1_per_μm_eV": 3.78, "onset_above_band_gap_eV": 0.04, "onset_of_direct_absorption_at_10_per_μm_eV": 3.99, "direct_absorption_at_589_nm_per_μm": 0, "efficiency_of_an_ideal_solar_cell_0.5_μm_thick_by_direct_absorption_percent": 0.3}, "structure": {"cell": {"a": 8.424, "b": 8.945, "c": 11.424, "beta": 110.19}, "sites": [["C", "4e", 0.0097, 0.1683, 0.3794], ["C", "4e", 0.1616, 0.2211, 0.0849], ["C", "4e", 0.1919, 0.5591, 0.9057], ["C", "4e", 0.2366, 0.033, 0.5066], ["C", "4e", 0.2763, 0.0979, 0.0691], ["C", "4e", 0.4307, 0.6975, 0.0769], ["H", "4e", 0.0356, 0.1776, 0.0712], ["H", "4e", 0.2118, 0.2287, 0.6775], ["H", "4e", 0.2313, 0.0558, 0.9736], ["H", "4e", 0.2767, 0.0053, 0.1314], ["H", "4e", 0.4058, 0.1376, 0.0908], ["O", "4e", 0.0932, 0.73, 0.654], ["O", "4e", 0.4617, 0.2151, 0.8653], ["N", "4e", 0.1372, 0.1588, 0.4931], ["S", "4e", 0.018, 0.0102, 0.2866], ["S", "4e", 0.2976, 0.727, 0.9191], ["S", "4e", 0.3968, 0.5221, 0.1405]], "relaxed_in": "r²SCAN+rVV10", "starting_structure": "a measured one from the Crystallography Open Database"}, "ground_state": {"method": "r²SCAN+rVV10", "program": "dft", "energy_above_hull_meV_per_atom": 235, "magnetic_order": "none"}, "notes_on_the_results": {"notes": ["Every transition is moved up by 0.82 eV, which makes the least direct gap 3.77 eV, as in HSE06. The band gap in HSE06 is 3.73 eV, and without phonons nothing is absorbed between the two.", "The transition across r²SCAN+rVV10's least direct gap, at Γ, is forbidden or nearly so: its Kane energy 2|p|²/m is under 0.01 eV. The first transition at that point whose mean Kane energy is 1 eV or more lies 0.75 eV higher.", "Some polarisation reaches 1 per μm at 3.77 eV, and at 3.87 eV all of them do, a spread of 0.11 eV. The first polarisation lies along b and the last at 4° from a, 90° apart.", "Up to 11 eV, the mean ε₂, smoothed by 0.1 eV, has 6 peaks, of which the lowest in energy and the most prominent are 2.4 at 4.5 eV, 3.2 at 6.3 eV, 2.6 at 7.2 eV and 3.8 at 9.1 eV."]}, "run_times": {"this_property": ["HSE06 single point with band energies (68 atoms, 12 k-points, bands at 6 k-points): 38 s on 32 vCPUs (Intel Xeon).", "r²SCAN+rVV10 single point with independent-particle optics (68 atoms, 24 k-points, 310 bands, k·p interpolation between the k-points): 49 s on 16 vCPUs (AMD EPYC).", "r²SCAN+rVV10 single point with independent-particle optics (68 atoms, 24 k-points, 1 k-point for the optics, 100 empty bands): 30 s on 16 vCPUs (AMD EPYC).", "Together these used 41 vCPU-minutes."]}}